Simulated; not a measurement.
{"fragment": "cyclo[CCHCHCHCHCH]", "formula": "C6H5", "face": "Ir(100)", "about": "Part of a network of reactions for the thermal atomic layer deposition of Ir on itself. The slab was cut from the crystal at rev-vdW-DF2's lattice (a = 3.859 Å), and is 7.7 Å thick, with its lowest 60% of atoms held. In rev-vdW-DF2 its surface energy is 22% above that of the lowest face that was tried, (111). In rev-vdW-DF2's tests of this slab with Cl, CO and an adatom, a finer k-mesh than the energies' moved an energy of adsorption by up to 0.009 eV (0.5%), a wider cell (where the site was the same) by 0.02 eV (0.9%), and more held layers by 0.06 eV (3.3%), where the percentages are of those energies' mean size. This face is as it was cut. A real clean Ir(100) takes on a denser, nearly hexagonal top layer, which many adsorbates undo, and which wasn't calculated.", "method": "Plane-wave PAW DFT. rev-vdW-DF2 made the structures and vibrations, from starts that learned potentials proposed, and r²SCAN+rVV10, optB88-vdW and RPBE are single points on those structures. optB88-vdW is close kin to rev-vdW-DF2, so their agreement shows little, and RPBE has no dispersion, so it binds large fragments too weakly. A star marks what is adsorbed. Each fragment is alone in its cell on a clean face, where a film that grows is crowded and rough. Energies are electronic, with no zero-point energy unless they say so. The slab is Ir80, with its lowest 48 atoms held, in a cell of 1.19 nm² by 25 Å, with a dipole correction. Its k-mesh is 2×2 shifted for structures and 3×3 shifted for energies, which are extrapolated from a Gaussian smearing of 0.2 eV. Each energy had a search for lower electronic states. rev-vdW-DF2's also tested for a magnet, and the other methods have spin only where it found one. Free molecules and solids were relaxed in rev-vdW-DF2 too, in cells and meshes of their own, and each method has one cutoff for them and the slab. Atoms count as bonded within 1.22 times the sum of their covalent radii plus 0.1 Å, and hollows of different stacking aren't told apart. Wavenumbers are with the slab held still, so by the reduced mass the stretch of a bond to one of its atoms is too low, by up to about half where that atom is much the lighter.", "search": "The learned potential PET-MAD relaxed 112 starts, which were made by docking it at random sites. It then tried 96 changes to the lowest. Another learned potential relaxed 144 more starts. DFT relaxed 4 of the proposed structures.", "known_errors": ["Against 9 binding energies of H, O and small molecules on Ru, Rh and Ir, derived from measurements, the mean absolute error was 0.33 eV (29% of the mean size) in rev-vdW-DF2, 0.49 (43%) in r²SCAN+rVV10, 0.33 (29%) in optB88-vdW and 0.29 (25%) in RPBE. In rev-vdW-DF2, all of them were too strong. RPBE's error is mostly that of NH₃ and two alkanes, which it binds too weakly or not at all. In rev-vdW-DF2, 7 differences between them of over 0.2 eV (0.61 on average) were 25% off, and 100% had the right sign. So rev-vdW-DF2 missed our pass mark (0.2 eV and 25%, with differences under 50% off and 85% right in sign). Trends between faces are barely tested. No measured case had a halogen, a precursor or a large ligand, or was on Mo or a compound.", "A random 75 early fragments were searched again, about three times as hard and from another seed. In rev-vdW-DF2 that found a state over 0.1 eV lower (3% of a mean formation energy) in 6 of them, by at most 0.8 eV. The larger ones among them had had about 50 to 65 starts on PET-MAD, where later ones have 112."], "first_starts_that_became_something_else_on_PET-MAD": {"cyclo[CCCHCHCHCH]* + H*": 3, "CHCHCHCHCH* + C*": 1, "cyclo[CCHCHCCHCH]* + H*": 1, "cyclo[CCHCCHCHCH]* + H*": 1, "others": 1}, "formation_energy_eV": {"reaction": "6 CH4(g) → cyclo[CCHCHCHCHCH]* + 9.5 H2(g)", "rev-vdW-DF2": 4.56, "r²SCAN+rVV10": 5.08, "optB88-vdW": 4.69, "RPBE": 6.8, "range": "2.24 eV, 42% of their mean size (0.52 eV without RPBE)", "signs": "agree"}, "in_rev-vdW-DF2": {"bonded": "C to 2 Ir; C to 1 Ir (×5)", "bonds_to_the_slab_Å": {"C1–Ir(s)": [1.96, 2.46], "C2–Ir(s)": [2.14], "C4–Ir(s)": [2.22], "C6–Ir(s)": [2.22], "C8–Ir(s)": [2.23], "C10–Ir(s)": [2.16]}, "own_bonds_Å": {"C1–C2": 1.45, "C2–C4": 1.44, "C4–C6": 1.47, "C6–C8": 1.43, "C1–C10": 1.49, "C8–C10": 1.47}, "bader_charge_e": -0.21, "bader_charges_e": {"C1": -0.18, "C2": -0.09, "C4": -0.07, "C6": -0.07, "C8": -0.08, "C10": -0.09}, "work_function_eV": {"clean": 5.81, "with_it": 4.83}, "d_band_centre_of_the_bonded_atoms_when_clean_eV": -2.02, "largest_move_of_a_slab_atom_Å": 0.23, "wavenumbers_cm-1": "113 165 173 325 353 412 472 520 551 572 627 794 809 822 853 870 897 925 964 977 1068 1116 1157 1259 1307 1326 1360 1396 2975 3056 3066 3073 3077", "poses_and_their_eV_above_it_on_the_structures_mesh": [["C to 2 Ir; C to 1 Ir (×5)", 0.0], ["C to 2 Ir (×2); H to 1 Ir; C to 1 Ir (×2)", 0.31]], "structure_Å": "C1 0.00 0.00 1.68; C2 1.16 -0.68 2.21; H3 1.12 -1.71 2.58; C4 2.35 0.12 2.28; H5 3.26 -0.31 2.71; C6 2.26 1.59 2.22; H7 3.10 2.15 2.64; C8 0.98 2.23 2.18; H9 0.87 3.24 2.59; C10 -0.23 1.44 1.95; H11 -1.08 1.63 2.63; Ir(s) -1.00 -0.55 0.09; Ir(s) 1.90 -0.54 0.21; Ir(s) 1.91 2.29 0.15; Ir(s) -0.91 2.21 0.05"}, "run_times": ["a search for a fragment's poses with the learned potential PET-MAD (91 atoms): 811 s on 16 vCPUs (AMD EPYC).", "relaxations with a learned potential, and not DFT (91 atoms): 21 s on one shared H100.", "rev-vdW-DF2 relaxation of a slab, 5 runs (80 to 91 atoms): 58 to 596 s each on 16 vCPUs (AMD EPYC, Intel Xeon).", "rev-vdW-DF2 single point on a slab, with a search for lower electronic states, 3 runs (80 to 91 atoms): 29 to 657 s each on 16 vCPUs (AMD EPYC).", "r²SCAN+rVV10 single point on a slab, with a search for lower electronic states, 2 runs (80 to 91 atoms): 193 to 429 s each on 16 vCPUs (AMD EPYC).", "optB88-vdW single point on a slab, with a search for lower electronic states, 2 runs (80 to 91 atoms): 49 to 115 s each on 16 vCPUs (AMD EPYC, Intel Xeon).", "RPBE single point on a slab, with a search for lower electronic states, 2 runs (80 to 91 atoms): 55 to 56 s each on 16 vCPUs (AMD EPYC).", "rev-vdW-DF2 force constants of an adsorbate by finite differences in the DFT code, 2 runs (91 atoms): 808 to 978 s each on 16 vCPUs (AMD EPYC, Intel Xeon)."]}